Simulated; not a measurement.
{"reaction": "Ag(hfac)(vtms) → Ag(hfac) + SiMe3(vinyl)", "what": "Loss of vtms from (hexafluoroacetylacetonato)(vinyltrimethylsilane)silver as a neutral molecule, in the gas", "ligands": {"hfac": "hexafluoroacetylacetonato", "vtms": "vinyltrimethylsilane"}, "about": "Each species is calculated as one uncharged molecule in vacuum, in its lowest form found, whatever its form in a real solid, liquid or vapour. Molecules are chosen to fill series, and some have never been made.", "series": ["Loss of L from Ag(hfac)L as a neutral molecule, in the gas"], "method": {"program": "The DFT code, in Gaussian basis sets, with all electrons and scalar relativity (X2C).", "structures": "Shapes, conformers and spins were searched with the learned potential OrbMol-v2. The lowest few of each spin were then relaxed in PBE0-D3(BJ), which also gave the harmonic vibrations. That used x2c-TZVPPall on C and H, and the energies' basis on other atoms.", "energies": "Single points on those structures, each with a search for lower electronic states, in x2c-TZVPPall (quadruple zeta from K on) with added diffuse functions, and with no counterpoise correction. Open shells are unrestricted, and so is a singlet where that lowers it. Each species has the spin that is lowest in ωB97M-V, which is the main method. ωB97M(2) is a double hybrid. Its second-order term can fail badly for a partly filled d shell, above all in the first row.", "CCSD(T)": "On restricted Hartree–Fock orbitals, in x2c-TZVPPall, plus MP2's change on going to x2c-QZVPPall with added diffuse functions. Hf to Hg instead have cc-pwCVTZ-PP and cc-pwCVQZ-PP, with core potentials. The valence is correlated, with any shells just under it, and the rest is frozen. It isn't extrapolated to a complete basis.", "thermal_terms": "An ideal gas at 1 bar, of rigid rotors with PBE0-D3(BJ)'s unscaled harmonic vibrations. The entropy of modes under about 100 cm⁻¹ is damped by Grimme's formula. Only one conformer counts, so entropies and free energies of floppy molecules are rough. All the methods share these terms, and the spin–orbit shift.", "charges_and_bond_orders": "Intrinsic charges and spin populations come from the DFT code's own form of intrinsic atomic orbitals, and bond orders are Wiberg–Mayer indices in similar orbitals.", "spin_orbit_coupling": "Its shift is that of self-consistent two-component PBE0, in a triple-zeta basis with spin–orbit core potentials on heavy atoms. A light degenerate radical has its first-order lowering instead, and a free F, Cl or Br atom has its hydride's shift plus that lowering (an atom's from the DFT code's built-in PBE atom)."}, "check_against_measurements": "This reaction counts as unchecked, as the check had too few cases like it. On 25 measured binding enthalpies of neutral ligands (mostly CO on transition metals, and amines and ethers on group 13), ωB97M-V is off by a mean of 13 kJ/mol (12%), and misses the marks that were set beforehand.", "check_of_the_search": "Of 139 random reactions that were searched again, with 2.5 times the effort and other random starts, 0 of 263 species and 2 of 32 saddles came out over 4 kJ/mol lower. The largest fall in a barrier was 41 kJ/mol (13%). The reaction enthalpies moved by a mean of 0.1 kJ/mol (0.04%). That leaves out 1 whose repeat hadn't ended.", "products_less_reactants": {"enthalpy_at_298_K_kJ_per_mol": {"ωB97M-V": 121.0, "PBE0-D3(BJ)": 135.3, "r²SCAN-D4": 155.4, "ωB97M(2)": 134.4, "CCSD(T)": 134.5}, "agreement": "The 5 values agree on its sign. They span 34 kJ/mol, or 28% of ωB97M-V's.", "its_parts_kJ_per_mol": {"ωB97M-V electronic energy": 126.5, "spin–orbit shift": 0.8, "PBE0-D3(BJ) zero-point energy": -5.6, "heating to 298 K": -0.7}, "PBE0-D3(BJ)_entropy_at_298_K_J_per_mol_K": 183, "ωB97M-V_Gibbs_energy_at_1_bar_kJ_per_mol": {"298 K": 66, "500 K": 26, "700 K": -13}, "D3(BJ)_dispersion's_part_of_PBE0's_value_kJ_per_mol": 17.5}, "the_broken_bond_in_PBE0-D3(BJ)": {"ligand": "vtms", "binds": "by 2 of its 2 possible donor atoms", "distances_Å": {"Ag–C": [2.209, 2.212]}, "sum_of_those_bonds'_orders": 0.61, "ligand's_intrinsic_charge_e": -0.03, "ligand's_Bader_charge_e": 0.11, "electronic_energy_to_part_the_unrelaxed_fragments_kJ_per_mol": 156, "their_relaxation_afterwards_kJ_per_mol": {"the rest": -2, "the ligand": -13}}, "ceilings_on_the_rate": {"method": "A rough ceiling, as no path was searched: the equilibrium constant, times the rate at which the two products would rejoin if every collision of hard spheres 5 Å across did so, and at most kT/h. A barrier to rejoining, a change of spin or the need to line up makes the real rate lower, perhaps by powers of ten. It's the forward rate alone, in the high-pressure limit, so a small molecule at a reactor's pressure can be far slower, and a surface far faster. The rates aren't checked against measurements, and an error of 10 kJ/mol changes one 8-fold at 300 °C. The methods share their entropies, whose error can be tenfold too, and isn't in the spread.", "200 °C": {"log10_of_the_rate_per_s": {"ωB97M-V": 6.1, "PBE0-D3(BJ)": 4.6, "r²SCAN-D4": 2.3, "ωB97M(2)": 4.7, "CCSD(T)": 4.7}, "spread_across_methods_in_powers_of_ten": 3.8, "in_ωB97M-V": {"set_by": "the products' parting", "ΔH_kJ_per_mol": 119, "log10_of_the_prefactor_of_exp(−ΔH/RT)_per_s": 19.2}}, "300 °C": {"log10_of_the_rate_per_s": {"ωB97M-V": 8.5, "PBE0-D3(BJ)": 7.2, "r²SCAN-D4": 5.4, "ωB97M(2)": 7.3, "CCSD(T)": 7.3}, "spread_across_methods_in_powers_of_ten": 3.1, "in_ωB97M-V": {"set_by": "the products' parting", "ΔH_kJ_per_mol": 117, "log10_of_the_prefactor_of_exp(−ΔH/RT)_per_s": 19.2}}, "400 °C": {"log10_of_the_rate_per_s": {"ωB97M-V": 10.2, "PBE0-D3(BJ)": 9.1, "r²SCAN-D4": 7.5, "ωB97M(2)": 9.1, "CCSD(T)": 9.1}, "spread_across_methods_in_powers_of_ten": 2.7, "in_ωB97M-V": {"set_by": "the products' parting", "ΔH_kJ_per_mol": 116, "log10_of_the_prefactor_of_exp(−ΔH/RT)_per_s": 19.2}}}, "species": [{"species": "Ag(hfac)(vtms)", "name": "(hexafluoroacetylacetonato)(vinyltrimethylsilane)silver", "formula": "C10H13AgF6O2Si", "spin": "singlet", "starts_relaxed": {"by the learned potential": 48, "by DFT, until clearly higher": 2}, "in_PBE0-D3(BJ)": {"bonds_to_the_centre": [{"ligand": "hfac", "count": 1, "binds": "by 2 of its 2 possible donor atoms", "distances_Å": {"Ag–O": [2.193, 2.197]}, "sum_of_those_bonds'_orders": 0.36, "ligand's_intrinsic_charge_e": -0.78}, {"ligand": "vtms", "count": 1, "binds": "by 2 of its 2 possible donor atoms", "distances_Å": {"Ag–C": [2.209, 2.212]}, "sum_of_those_bonds'_orders": 0.61, "ligand's_intrinsic_charge_e": -0.03}], "angles_degrees": {"O–Ag–O": [85], "O–Ag–vtms": [136, 139]}, "centre's_charge_e": {"intrinsic": 0.81, "Bader": 0.66}, "dipole_moment_D": 5.88, "highest_filled_level_eV": -7.25, "orbital_gap_eV": 5.17, "zero_point_energy_kJ_per_mol": 582.1, "entropy_at_298_K_J_per_mol_K": 701, "strongest_harmonic_infrared_bands_[cm⁻¹,km/mol]": [[1187, 650], [1232, 493], [1282, 416], [1590, 298], [1718, 579]], "atoms_Å": "Ag 0.000 0.000 0.000; F 2.978 0.004 4.627; C 2.567 -0.734 3.593; F 3.653 -1.210 2.978; F 1.886 -1.773 4.083; C 1.692 0.046 2.591; O 1.295 -0.663 1.646; C 1.458 1.395 2.850; C 0.682 2.223 2.037; C 0.523 3.697 2.465; F 1.175 3.996 3.591; F 0.980 4.504 1.506; F -0.767 3.980 2.659; O 0.071 1.958 0.984; H 1.902 1.825 3.732; C -1.245 -0.306 -1.798; C -0.601 -1.487 -1.524; Si -1.322 -2.941 -0.556; C -2.013 -4.145 -1.812; C -2.685 -2.310 0.560; C 0.051 -3.732 0.427; H -0.881 0.384 -2.553; H -2.249 -0.113 -1.433; H 0.319 -1.673 -2.081; H -2.812 -3.690 -2.400; H -2.421 -5.027 -1.312; H -1.237 -4.484 -2.502; H -3.153 -3.148 1.081; H -2.302 -1.625 1.320; H -3.468 -1.796 0.000; H -0.325 -4.593 0.984; H 0.848 -4.085 -0.231; H 0.491 -3.030 1.139"}}, {"species": "Ag(hfac)", "name": "(hexafluoroacetylacetonato)silver", "formula": "C5HAgF6O2", "spin": "singlet", "spins_tried": ["singlet", "triplet"], "starts_relaxed": {"by the learned potential": 30, "by DFT, until clearly higher": 5}, "in_PBE0-D3(BJ)": {"bonds_to_the_centre": [{"ligand": "hfac", "count": 1, "binds": "by 2 of its 2 possible donor atoms", "distances_Å": {"Ag–O": [2.201, 2.201]}, "sum_of_those_bonds'_orders": 0.43, "ligand's_intrinsic_charge_e": -0.78}], "angles_degrees": {"O–Ag–O": [90]}, "centre's_charge_e": {"intrinsic": 0.79, "Bader": 0.75}, "dipole_moment_D": 4.75, "highest_filled_level_eV": -7.44, "orbital_gap_eV": 4.45, "zero_point_energy_kJ_per_mol": 174.4, "entropy_at_298_K_J_per_mol_K": 490, "strongest_harmonic_infrared_bands_[cm⁻¹,km/mol]": [[1191, 674], [1233, 418], [1286, 344], [1548, 425], [1709, 413]], "atoms_Å": "Ag 0.000 0.000 0.000; F 0.811 1.097 5.278; C 1.409 0.657 4.170; F 1.887 -0.562 4.426; F 2.444 1.461 3.922; C 0.475 0.608 2.939; O 1.060 0.189 1.920; C -0.845 1.024 3.128; C -1.854 1.063 2.161; C -3.243 1.563 2.616; F -4.158 0.613 2.410; F -3.295 1.901 3.906; F -3.596 2.635 1.904; O -1.836 0.755 0.952; H -1.114 1.347 4.119"}}, {"species": "SiMe3(vinyl)", "name": "vinyltrimethylsilane", "formula": "C5H12Si", "smiles": "C=C[Si](C)(C)C", "spin": "singlet"}], "run_times": ["search over shapes, conformers and spins, with the learned potential OrbMol-v2, 3 runs (15 to 33 atoms): 61 to 310 s each on 4 vCPUs (AMD EPYC, Intel Xeon).", "PBE0-D3(BJ) relaxations and vibrations, in the DFT code (33 atoms): 927 s on 16 vCPUs (AMD EPYC).", "single points in four functionals, with PBE0's charges and bond orders, in the DFT code (33 atoms): 329 s on 16 vCPUs (AMD EPYC).", "PBE0-D3(BJ) relaxations and vibrations, in the DFT code, 2 runs (15 to 18 atoms): 46 to 1,056 s each on 8 vCPUs (AMD EPYC).", "single points in four functionals, with PBE0's charges and bond orders, in the DFT code, 2 runs (15 to 18 atoms): 44 to 303 s each on 8 vCPUs (AMD EPYC).", "PBE0 single points without and with spin–orbit coupling, in the DFT code (33 atoms): 37 s on 16 vCPUs (AMD EPYC).", "CCSD(T) in a triple-zeta basis, and MP2 in a quadruple-zeta one, in the DFT code, 2 runs (15 to 33 atoms): 37 to 178 s each on one H200.", "PBE0 single points without and with spin–orbit coupling, in the DFT code (15 atoms): 24 s on 8 vCPUs (AMD EPYC).", "PBE0 single points without and with spin–orbit coupling, in the DFT code (18 atoms): 8 s on 4 vCPUs (AMD EPYC).", "CCSD(T) in a triple-zeta basis, and MP2 in a quadruple-zeta one, in the DFT code (18 atoms): 98 s on 16 vCPUs (AMD EPYC).", "PBE0-D3(BJ) single points of the two unrelaxed fragments, in the DFT code (15 atoms): 21 s on 16 vCPUs (AMD EPYC)."]}